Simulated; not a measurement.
{"formula": "Cu2ZnSnSe4", "space_group": "I-4", "property": "lattice thermal conductivity", "of": {"temperature_K": 300}, "method": {"name": "the phonons' Boltzmann equation with three-phonon, four-phonon and isotope scattering but none by electrons, and wave-like tunnelling between branches, on forces from r²SCAN", "program": "The DFT code, phono3py 4.13 and FourPhonon 1.3, with our own scripts for the force constants", "known_error": "In our test of r²SCAN near 300 K on 44 crystals that are bonded in three dimensions, it lay typically 13% above single crystals' measured values and 50% above polycrystals', and one in ten was off by a factor of 2. None of those was a metal or a magnet, or held hydrogen."}, "notes": ["The crystal is taken as perfectly ordered, and any mixing of its elements on one kind of site, as in a solid solution, would usually lower the conductivity, and greatly if their masses differ widely.", "The conductivity is a mean over directions, for the perfect lattice as it is at 0 K, whether or not that survives to this temperature.", "The force constants were fitted to the forces in 178 randomly displaced supercells, without the long-range forces of Born charges, which need a gap.", "In r²SCAN the crystal has no gap, or one of under 0.1 eV. Heat that electrons carry, which is most of a good metal's, is left out, and so is their scattering of phonons. In our test, InAs, InSb and black phosphorus, whose calculated gaps are under 0.1 eV, came within 13% of their measured conductivities. Cu, TiC and θ-TaN came within 15% of the lattice's part in published calculations that have that scattering, but W was 4 times as high. Al was about 2 to 3.5 times as high as published even without it.", "The strongest bonds set the cubic forces' share, which says little of a loosely held atom.", "The carriers' medians are weighted by the heat that each mode carries, and that of the free path needn't be the product of the other two. These medians follow whichever modes still carry the heat, so more scattering can raise them.", "Branches are counted from the lowest at each wavevector.", "The phonons' mesh has 1,210 wavevectors, and a listed mode's share of the heat is that of all its equivalent wavevectors together. The modes nearest Γ also stand for the longer waves that the mesh misses, so their shares, and those of the lowest frequencies, depend on the mesh. The four-phonon rates are sampled at random, so the lifetime and share of a mode that is scattered mostly that way can be far off.", "Tunnelling between branches is in the conductivity, and is left out of the shares of the heat and of the medians. Tunnelling isn't calculated again for any figure in grains, with one isotope or without four-phonon scattering.", "The grains' walls are taken to scatter every phonon.", "The heat capacity and the diffusivity too are the vibrations' alone.", "The supercells' electrons are smeared by 0.2 eV, which weakens any anomaly that comes from the Fermi surface.", "Wavevectors q are in the reciprocal axes of the conventional cell.", "The values leave out spin–orbit coupling.", "The remaining notes are on the crystal's structure and ground state.", "r²SCAN puts Cu's and Ag's filled d levels too high, so such a compound's gap is typically 0.6 to 1.1 eV too narrow, and can close."], "structure": {"cell": {"a": 5.7, "c": 11.378}, "sites": [["Cu", "2a", 0, 0, 0], ["Cu", "2c", 0, 0.5, 0.25], ["Zn", "2b", 0, 0, 0.5], ["Sn", "2d", 0, 0.5, 0.75], ["Se", "8g", 0.2333, 0.259, 0.1201]], "relaxed_in": "r²SCAN", "starting_structure": "a calculated one from the Materials Project"}, "values": {"conductivity_W_per_m_K": 7.2, "conductivity_by_axis_W_per_m_K": {"a": 7.1, "b": 7.1, "c": 7.4}, "isotopically_pure_conductivity_W_per_m_K": 7.2, "conductivity_in_100_nm_grains_W_per_m_K": 2.8, "lattice_thermal_diffusivity_mm2_per_s": 4.2, "isochoric_heat_capacity_MJ_per_m3_K": 1.71, "heat_carriers": {"median_free_path_nm": 220, "median_speed_km_per_s": 2.3, "median_lifetime_ps": 110, "percent_of_heat_capacity_that_carries_half_the_heat": 0.4}, "frequency_below_which_heat_is_carried_cm-1": {"50%": 26, "90%": 69}, "percent_of_heat_by_frequency_cm-1": {"0 to 20": 27, "20 to 30": 31, "30 to 40": 13, "40 to 50": 10, "50 to 60": 6, "60 to 70": 3, "70 to 80": 3, "80 to 90": 2, "over 90": 5}, "percent_of_heat_by_branch": {"1": 34, "2": 27, "3": 26, "4": 1, "5": 1, "6": 3, "7 to 24": 9}, "modes_that_carry_the_most_heat": [{"branch": 3, "at": "q = (1/11, 0, 0)", "equivalent_wavevectors": 4, "frequency_cm-1": 21, "speed_km_per_s": 3.9, "lifetime_ps": 340, "percent_of_heat": 9.5}, {"branch": 3, "at": "q = (0, 0, 1/5)", "equivalent_wavevectors": 2, "frequency_cm-1": 23, "speed_km_per_s": 3.9, "lifetime_ps": 270, "percent_of_heat": 4.2}, {"branch": 2, "at": "q = (1/11, 0, 1/5)", "equivalent_wavevectors": 8, "frequency_cm-1": 20, "speed_km_per_s": 2.4, "lifetime_ps": 200, "percent_of_heat": 4.1}, {"branch": 2, "at": "q = (1/11, 0, 0)", "equivalent_wavevectors": 4, "frequency_cm-1": 13, "speed_km_per_s": 2.5, "lifetime_ps": 320, "percent_of_heat": 3.6}, {"branch": 1, "at": "q = (1/11, 0, 1/5)", "equivalent_wavevectors": 8, "frequency_cm-1": 13, "speed_km_per_s": 1.7, "lifetime_ps": 340, "percent_of_heat": 3.3}, {"branch": 1, "at": "q = (1/11, 0, 0)", "equivalent_wavevectors": 4, "frequency_cm-1": 13, "speed_km_per_s": 2.5, "lifetime_ps": 280, "percent_of_heat": 3.2}, {"branch": 3, "at": "q = (1/11, 0, 1/5)", "equivalent_wavevectors": 8, "frequency_cm-1": 34, "speed_km_per_s": 4.1, "lifetime_ps": 54, "percent_of_heat": 3.1}, {"branch": 2, "at": "q = (1/11, 1/11, 1/5)", "equivalent_wavevectors": 8, "frequency_cm-1": 19, "speed_km_per_s": 1.9, "lifetime_ps": 220, "percent_of_heat": 2.4}], "heat_capacity_weighted_anharmonic_linewidth_percent_of_frequency": 2.6, "cubic_forces_at_classical_thermal_displacements_percent_of_harmonic": 22, "four_phonon_percent_of_heat_carrying_phonons_scattering": 17, "tunnelling_percent_of_conductivity": 2}, "measured": ["The measured thermal conductivity of the lattice is 3.75 W/(m K), at slightly above 300 K, on a pressed powder (quoted by Skelton et al., Physical Chemistry Chemical Physics, 2017).", "Defects scatter too, so a real sample's value tends to lie below a perfect crystal's.", "Measured: thermal conductivity 3.2 W/(m K).", "Measured: thermal conductivity 3.3 W/(m K) (300 K)."], "ground_state": {"method": "r²SCAN", "program": "dft", "energy_above_hull_meV_per_atom": 6, "magnetic_order": "none"}, "notes_on_the_results": {"notes": ["The conductivity would be 21% higher without four-phonon scattering, and 1% lower in the relaxation-time approximation.", "Our own correction for the longest sound waves, which phono3py's mesh samples poorly, gives 18% of the conductivity.", "A separate calculation of its harmonic spectrum, by frozen waves, found no imaginary mode at its own wavevectors."]}, "run_times": {"this_property": ["Drawing of randomly displaced supercells: 1 s on 4 vCPUs (Intel Xeon).", "r²SCAN single point, 182 runs: from 14 s (24 atoms, 32 k-points) to 1.9 min (40 atoms, 60 k-points) on 16 vCPUs, summing to 2.1 h.", "phono3py and FourPhonon, phonon Boltzmann transport with three-phonon scattering and randomly sampled four-phonon processes, after a fit of force constants to given forces (8 atoms, 1,210 three-phonon q-points): 4.1 min on 16 vCPUs (AMD EPYC).", "Together these used 35 vCPU-hours."]}}